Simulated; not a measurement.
{"title": "Co-reactant's ligand exchange, on α-cristobalite SiO₂(101) with 4.9 single silanols per nm²: first SiH₃(NiPr₂) binds at O–H and loses NiPr₂ as HNiPr₂; and in this step iPrOH replaces the grafted group's H with OiPr, releasing H₂", "sort": "co-reactant's ligand exchange", "process": "Steps of this sort occur in a co-reactant's half-cycle of atomic layer deposition. These molecules and this surface are one of many combinations that were calculated for comparison, and need not be a working process.", "equation": "O–SiH₃* + iPrOH → O–SiH₂(OiPr)* + H₂", "notation": "A star marks what is bound to the surface. The atoms before a grafted atom count the surface's hydrogens that its ligands have taken, and it may be bonded to more. NiPr₂ is diisopropylamido.", "surface": "α-cristobalite SiO₂(101) with 4.9 single silanols per nm², carrying the product of O–H* + SiH₃(NiPr₂) → O–SiH₃* + HNiPr₂. Its Si atom is bonded to one O of the face's own", "molecules": ["SiH₃(NiPr₂), (diisopropylamino)silane (DIPAS)", "iPrOH, isopropanol", "H₂, hydrogen"], "series": [{"series": "on α-cristobalite SiO₂(101) with 4.9 single silanols per nm²: first SiH₃(NiPr₂) binds at O–H and loses NiPr₂ as HNiPr₂; and in this step HY replaces the grafted group's H with Y, releasing H₂", "what_changes": "the molecule HY", "here": "iPrOH"}], "method": {"slab": "The slab was cut from the bulk crystal, with two sheets of tetrahedra. Its lowest layers are held at the bulk's places, and their cut bonds are capped with H. Its top was annealed with the learned potential PET-MAD-S 1.6, and r²SCAN+rVV10 then chose among several forms. The cell has r²SCAN+rVV10's own lattice constants. For this record DFT relaxed all but the 40 held atoms of the slab's 115 (Si₃₃H₁₈O₆₄), in a periodic cell of 12.86 by 12.86 Å at 99° (1.63 nm²) that is 27.5 Å high. Any DFT that went into making the slab beforehand, as for its lattice constants, was done in our DFT code, another plane-wave PAW code.", "dft": "Plane-wave PAW DFT in VASP 6.6.1, with a cutoff of 500 eV, the Γ point alone, Gaussian smearing of 0.01 eV and a dipole correction. Each gas is one molecule in a box, at the same cutoff. The PAW datasets are VASP's C_GW_new, H_GW, O_GW_new and Si, whose projectors are applied in real space on slabs. Structures were converged on r²SCAN+rVV10's own forces, to 0.03 eV/Å unless a doubt says otherwise, by our optimiser, in which a learned potential only chooses the next point. Each energy is then a single point from a fresh start, with its total moment held at a whole number. Where a closed shell on a slab had orbitals that polarise easily, or a narrow gap, a start with opposed moments was tried too, and a triplet if that won, if the gap was narrow or, in r²SCAN+rVV10, if one atom had filled and empty levels close together. A molecule with a small gap was tried at other total moments. Other methods began from r²SCAN+rVV10's moments, and on a slab kept an open shell's total. The lowest state is given, and that search can miss a lower one. The values in HSE06-D3(BJ), rev-vdW-DF2 and RPBE are such single points on r²SCAN+rVV10's structures, and not those methods' own minima or saddles. RPBE has no dispersion term, so can put a state that dispersion binds, as it does a large adsorbed molecule, far too high. Short launches in RPBE start each run, seed its spins, and print the charges of r²SCAN+rVV10's orbitals, which they then hold still. Their energies and forces, of which VASP can warn, aren't used.", "search": "Paths were searched with the potential PET-MAD (PET-MAD-S 1.6, learned from r²SCAN without spin), with D3(BJ) added. From 8 choices of reacting atoms it relaxed 219 poses with the bonds half made, tried to climb from 32 of them to saddles, and drove the bonds from 20 other starts, and found 52 paths, repeats included. The choices were of these sorts: at the grafted Si, with the molecule's hydrogen going straight to the H; at the grafted Si, with the molecule's proton passed on by an OH bonded to one Si. A second learned potential made 192 further searches for saddles and relaxed 200 poses of the adsorbed gas. 10 of the lowest paths were then tried in DFT. The record gives one that runs downhill from the gas if there is one, and otherwise the lowest, preferring those without side reactions. Each saddle has a negative curvature in DFT, and was followed down on both sides. A lower path, or another reaction altogether, may exist. Any barrier between the gas and the path's start wasn't searched for in DFT.", "clusters": "A value “on a cluster” is the slab's in HSE06-D3(BJ), plus the named method's less HSE06-D3(BJ)'s on C3H16O3Si2, which is cut from each structure around the reacting atoms, with H on its 4 cut bonds. A gas is its own cluster. Those runs are PySCF's, all-electron and scalar-relativistic (X2C), with density fitting and no counterpoise correction. The functionals are in x2c-TZVPPall with added diffuse functions, and the VV10 and rVV10 terms are evaluated on densities that were converged without them. CCSD(T) is on restricted Hartree–Fock orbitals in x2c-TZVPPall, with a frozen core, and without the empty natural orbitals that MP2 and HSE06 hardly fill. MP2 adds those orbitals and the step to x2c-QZVPPall with diffuse functions, without extrapolating. Whatever the cluster leaves out, such as most of a molecule's binding by dispersion, stays the hybrid's. As a test of the cut, the change from r²SCAN+rVV10 to HSE06-D3(BJ) in the barrier differs by 0.05 eV between cluster and slab, or 4% of that value. In six other cases, ωB97M-V's values on a cluster lay a mean 0.07 eV (6%) from its values on the whole slab in our DFT code, mostly binding more, and 0.19 eV (25%) for one adsorption.", "zero_point_terms": "They are harmonic, from the vibrations of 20 atoms at and around the reacting bonds, with all the others held. Each is for r²SCAN+rVV10's own states, and needn't suit a method whose value is between others. DFT's are from central differences of 0.03 Å, which soften the turning of an X–H, so that a free H₂'s or HF's reads up to about 200i cm⁻¹. "}, "known_errors": ["This sort of step missed our check against measurements. Against 4 measured apparent activation energies, of silanes with silica's OH and of water with Al–CH₃, with zero-point terms added, r²SCAN+rVV10 was off by 0.27 eV on average (31% of their mean size), and too low in 2. On the same structures the error was 0.26 eV (30%) in HSE06-D3(BJ), 0.28 eV (33%) in rev-vdW-DF2, 0.48 eV (56%) in RPBE. Of 5 differences over 0.3 eV between those cases, r²SCAN+rVV10 had the right sign in 3, and was off by 0.45 eV (55%) on average. One reference was measured in supercritical CO₂, and one is our slope through two measured rates. No barrier of a metal precursor, or on a nitride, was checked. As a rough test of energies, one molecule's ligand exchanges in r²SCAN+rVV10 released this share of a whole cycle's measured heat, which includes the film's condensation: 72% for Al₂O₃. These checks, and any counts of repeated searches, are from calculations in our DFT code, another code. On our DFT code's structures for 81 cases, VASP's barriers and energies differed from that code's by a mean 0.016 eV in r²SCAN+rVV10 (1.4% of their mean size), by 0.009 eV or less in HSE06-D3(BJ) and RPBE (under 1%), and by 0.031 eV in rev-vdW-DF2 (3%). In the 38 quickest of 64 cases that were repeated whole, r²SCAN+rVV10's values differed by a median 0.013 eV (1%). But three of those searches ended with another path or site, and had values up to fourfold, or 1.5 eV, apart.", "In 97 random steps of this kind, searched with one potential, a second search with twice the tries found a path more than 0.1 eV lower, or one with no barrier, in 16, where barriers averaged 0.9 eV. Three slower ones hadn't ended, and neither search can find a mechanism that wasn't among its routes.", "In our DFT code, a finer k-mesh moved barriers and reaction energies by under 0.01 eV on average (under 1%), and by 0.17 eV at most.", "Energies are electronic ones, extrapolated to no smearing, with no zero-point, thermal or entropy terms and no spin–orbit coupling. They hold for this slab and coverage, and the slab's size wasn't varied for this case."], "doubts": ["Some of these results are doubtful; see the notes after them."], "reacting_bonds": {"site_and_mechanism": "at the grafted Si, with the molecule's proton passed on by an OH bonded to one Si", "bonds_to_form": ["Si112–O119", "H127–O106", "H109–H115"], "bonds_to_break": ["O119–H127", "O106–H109", "Si112–H115"]}, "outcome": "One saddle was found on the path.", "values": [{"quantity": "barrier", "definition": "The energy of the saddle less that of the adsorbed complex. The path itself starts 0.61 eV above the latter, and no barrier between those two was calculated.", "eV": {"r²SCAN+rVV10": 1.31, "CCSD(T) on a cluster": 1.66, "HSE06-D3(BJ)": 1.43, "rev-vdW-DF2": 1.33, "RPBE": 1.68, "ωB97M-V on a cluster": 1.59}, "agreement": "The slab's 3 methods with dispersion span 0.12 eV, or 9% of r²SCAN+rVV10's value.", "zero_point_term_to_add_eV": {"r²SCAN+rVV10": -0.13}}, {"quantity": "saddle's energy from the gas", "definition": "The energy of the saddle less that of the reactants apart. It's negative where the saddle lies below the gas's level.", "eV": {"r²SCAN+rVV10": 0.39, "CCSD(T) on a cluster": 0.78, "HSE06-D3(BJ)": 0.54, "rev-vdW-DF2": 0.47, "RPBE": 1.33, "ωB97M-V on a cluster": 0.71}, "agreement": "The slab's 3 methods with dispersion agree on the sign, and span 0.15 eV, or 38% of r²SCAN+rVV10's value. RPBE, without dispersion, has the same sign as r²SCAN+rVV10.", "zero_point_term_to_add_eV": {"r²SCAN+rVV10": -0.07}}, {"quantity": "reverse barrier", "definition": "The energy of the saddle less that of the path's end.", "eV": {"r²SCAN+rVV10": 1.91, "CCSD(T) on a cluster": 2.25, "HSE06-D3(BJ)": 1.92, "rev-vdW-DF2": 1.92, "RPBE": 2.1, "ωB97M-V on a cluster": 2.16}, "agreement": "The slab's 3 methods with dispersion span 0.01 eV, or 1% of r²SCAN+rVV10's value.", "zero_point_term_to_add_eV": {"r²SCAN+rVV10": 0.04}}, {"quantity": "adsorption energy", "definition": "The energy of the adsorbed complex less that of the reactants apart. It's negative where the gas binds, before it reacts. Only places near the reacting sites were searched.", "eV": {"r²SCAN+rVV10": -0.92, "CCSD(T) on a cluster": -0.88, "HSE06-D3(BJ)": -0.89, "rev-vdW-DF2": -0.86, "RPBE": -0.35, "ωB97M-V on a cluster": -0.88}, "agreement": "The slab's 3 methods with dispersion agree on the sign, and span 0.06 eV, or 7% of r²SCAN+rVV10's value. RPBE, without dispersion, has the same sign as r²SCAN+rVV10.", "zero_point_term_to_add_eV": {"r²SCAN+rVV10": 0.06}}, {"quantity": "reaction energy", "definition": "The energy of the products apart less that of the reactants apart. It's negative where the step releases energy. The surface after was relaxed from this path's end, and may not be in its lowest form.", "eV": {"r²SCAN+rVV10": -1.46, "CCSD(T) on a cluster": -1.41, "HSE06-D3(BJ)": -1.31, "rev-vdW-DF2": -1.39, "RPBE": -0.77, "ωB97M-V on a cluster": -1.39}, "agreement": "The slab's 3 methods with dispersion agree on the sign, and span 0.15 eV, or 10% of r²SCAN+rVV10's value. RPBE, without dispersion, has the same sign as r²SCAN+rVV10.", "zero_point_term_to_add_eV": {"r²SCAN+rVV10": -0.16}}, {"quantity": "reaction energy before anything leaves", "definition": "The energy of the path's end less that of the reactants apart.", "eV": {"r²SCAN+rVV10": -1.52, "CCSD(T) on a cluster": -1.47, "HSE06-D3(BJ)": -1.38, "rev-vdW-DF2": -1.45, "RPBE": -0.77, "ωB97M-V on a cluster": -1.45}, "agreement": "The slab's 3 methods with dispersion agree on the sign, and span 0.14 eV, or 9% of r²SCAN+rVV10's value. RPBE, without dispersion, has the same sign as r²SCAN+rVV10.", "zero_point_term_to_add_eV": {"r²SCAN+rVV10": -0.11}}, {"quantity": "desorption energy of what leaves", "definition": "The energy of the products apart less that of the path's end. It includes the surface's relaxation afterwards, and no barrier to it was searched for.", "eV": {"r²SCAN+rVV10": 0.06, "CCSD(T) on a cluster": 0.06, "HSE06-D3(BJ)": 0.07, "rev-vdW-DF2": 0.06, "RPBE": 0.0, "ωB97M-V on a cluster": 0.06}, "agreement": "The slab's 3 methods with dispersion agree on the sign, and span 0.01 eV.", "zero_point_term_to_add_eV": {"r²SCAN+rVV10": -0.05}}], "rate_constants": {"about": "log₁₀ of rates in s⁻¹ over one saddle at one site, by harmonic transition-state theory. Each takes its method's energies, and r²SCAN+rVV10's quantum vibrations of the atoms that the zero-point terms cover, with those under 50 cm⁻¹ raised to that. The spread is that of the methods with dispersion. It isn't the whole error, since tunnelling, other paths, anharmonic motion and the other atoms' entropy are left out. None is given where a barrier is too low for the theory, or from a molecule that the method binds by under 3kT. They haven't been checked against measurements, and aren't rates of growth or etching.", "tables": [{"of": "From the gas over the saddle. It's for a free site and an ideal gas at 1 Torr, and holds while adsorbed molecules mostly desorb again. None is given where they would mostly fill the site.", "rates": [{"celsius": 100, "log10_per_second": {"r²SCAN+rVV10": -5.0, "CCSD(T) on a cluster": -10.2, "HSE06-D3(BJ)": -7.0, "rev-vdW-DF2": -6.0, "RPBE": -17.6, "ωB97M-V on a cluster": -9.3}, "spread_in_decades": 5.2}, {"celsius": 200, "log10_per_second": {"r²SCAN+rVV10": -4.1, "CCSD(T) on a cluster": -8.2, "HSE06-D3(BJ)": -5.7, "rev-vdW-DF2": -4.9, "RPBE": -14.1, "ωB97M-V on a cluster": -7.5}, "spread_in_decades": 4.1}, {"celsius": 300, "log10_per_second": {"r²SCAN+rVV10": -3.5, "CCSD(T) on a cluster": -6.9, "HSE06-D3(BJ)": -4.8, "rev-vdW-DF2": -4.1, "RPBE": -11.7, "ωB97M-V on a cluster": -6.3}, "spread_in_decades": 3.4}, {"celsius": 400, "log10_per_second": {"r²SCAN+rVV10": -3.1, "CCSD(T) on a cluster": -6.0, "HSE06-D3(BJ)": -4.2, "rev-vdW-DF2": -3.6, "RPBE": -10.1, "ωB97M-V on a cluster": -5.5}, "spread_in_decades": 2.9}]}, {"of": "From the adsorbed complex over the saddle. The molecule can desorb instead, so this doesn't rank gases by how readily they react.", "rates": [{"celsius": 100, "log10_per_second": {"r²SCAN+rVV10": -4.3, "CCSD(T) on a cluster": -9.0, "HSE06-D3(BJ)": -5.9, "rev-vdW-DF2": -4.5, "RPBE": -9.3, "ωB97M-V on a cluster": -8.1}, "spread_in_decades": 4.7}, {"celsius": 200, "log10_per_second": {"r²SCAN+rVV10": -1.0, "CCSD(T) on a cluster": -4.8, "HSE06-D3(BJ)": -2.3, "rev-vdW-DF2": -1.2, "RPBE": -5.0, "ωB97M-V on a cluster": -4.0}, "spread_in_decades": 3.8}, {"celsius": 300, "log10_per_second": {"r²SCAN+rVV10": 1.1, "CCSD(T) on a cluster": -2.0, "HSE06-D3(BJ)": 0.0, "rev-vdW-DF2": 1.0, "RPBE": -2.1, "ωB97M-V on a cluster": -1.4}, "spread_in_decades": 3.1}, {"celsius": 400, "log10_per_second": {"r²SCAN+rVV10": 2.6, "CCSD(T) on a cluster": 0.0, "HSE06-D3(BJ)": 1.7, "rev-vdW-DF2": 2.5, "RPBE": -0.2, "ωB97M-V on a cluster": 0.5}, "spread_in_decades": 2.6}]}]}, "notes": ["A separate search over sites and conformers found no product of this equation alone that lies more than 0.05 eV below this path's.", "HSE06-D3(BJ)'s exact exchange is on VASP's coarser grid (PRECFOCK = Fast). "], "states": {"about": "All of these are r²SCAN+rVV10's, unless a key names another method. An atom's number is its place in the cell, and a bonded neighbour is any atom within about 1.3 times the sum of the covalent radii, which at a saddle can be a mere contact. Energies count from the surface before the step, with any arriving gas far away. An imaginary wavenumber is from DFT's curvature along a direction that the optimiser's model gave, so its size is roughly a lower limit. Stiff vibrations are the harmonic ones above 1300 cm⁻¹, of the atoms around the reacting bonds alone. A slab's gap and edges are those of the whole thin slab at its k-points, surface states and underside included, so they aren't the material's own. Where a molecule has no bound empty level, its LUMO is a state of its box. The dipole is the whole cell's, and is positive where its positive end is on top. Bader's charges are from VASP's smooth valence density, in basins that critic2 found, and in tests lay up to 0.23 e from those of our DFT code (about 6% of Si's, and 10% of H's). ", "in_order": [{"state": "the surface before the step", "is": "a minimum", "lengths_Å": {"H109–H115": 3.61, "O106–H109": 0.96, "Si112–H115": 1.48}, "stiff_vibrations_per_cm": [2196, 2234, 2247, 3764], "bonded_neighbours_Å": {"O106": "H109 0.96, Si82 1.63", "H109": "O106 0.96", "Si112": "H114 1.48, H115 1.48, H113 1.49, O98 1.63", "H115": "Si112 1.48"}, "bader_charges_e": {"O106": -1.46, "H109": 0.65, "Si112": 2.78, "H115": -0.64}, "gap_eV": {"r²SCAN+rVV10": 6.6, "HSE06-D3(BJ)": 7.51}, "band_edges_from_the_vacuum_eV": {"r²SCAN+rVV10": {"highest_filled": -8.12, "lowest_empty": -1.52}, "HSE06-D3(BJ)": {"highest_filled": -8.86, "lowest_empty": -1.35}}, "dipole_e_Å": 0.0}, {"state": "the arriving gas", "is": "a molecule of C₃H₈O", "lengths_Å": {"O119–H127": 0.96}, "bonded_neighbours_Å": {"O119": "H127 0.96, C117 1.43", "H127": "O119 0.96"}, "bader_charges_e": {"O119": -1.18, "H127": 0.61}, "homo_lumo_gap_eV": {"r²SCAN+rVV10": 6.25, "HSE06-D3(BJ)": 6.87}}, {"state": "the adsorbed complex", "is": "a minimum off the path, the lowest that was found with the gas whole, which may lie at another site", "energy_eV": -0.92, "lengths_Å": {"O119–H127": 0.98, "O119–H104": 1.7, "O119–H111": 1.78}, "bonded_neighbours_Å": {"H104": "O100 0.98", "H111": "O108 0.98", "O119": "H127 0.98, C117 1.45", "H127": "O119 0.98"}, "bader_charges_e": {"H104": 0.69, "H111": 0.68, "O119": -1.23, "H127": 0.68, "sum over the atoms from the gas": 0.05}, "gap_eV": {"r²SCAN+rVV10": 6.33, "HSE06-D3(BJ)": 7.34}, "dipole_e_Å": 0.43}, {"state": "the path's start", "is": "a minimum", "energy_eV": -0.31, "lengths_Å": {"Si112–O119": 2.52, "H127–O106": 1.96, "H109–H115": 2.16, "O119–H127": 0.97, "O106–H109": 0.97, "Si112–H115": 1.49}}, {"state": "the saddle", "is": "a saddle", "energy_eV": 0.39, "lengths_Å": {"Si112–O119": 1.76, "H127–O106": 1.36, "H109–H115": 1.04, "O119–H127": 1.08, "O106–H109": 1.18, "Si112–H115": 1.79}, "angles_deg": {"H127–O119–Si112": 116, "H115–Si112–O119": 81, "O119–H127–O106": 158, "H109–O106–H127": 78, "O106–H109–H115": 163, "Si112–H115–H109": 120}, "imaginary_wavenumber_per_cm": 899, "bonded_neighbours_Å": {"O106": "H109 1.18, Si82 1.62", "H109": "O106 1.18", "Si112": "H114 1.48, H113 1.50, H115 1.79, O98 1.64, O119 1.76", "H115": "Si112 1.79", "O119": "H127 1.08, C117 1.48, Si112 1.76", "H127": "O119 1.08"}, "bader_charges_e": {"O106": -1.44, "H109": 0.47, "Si112": 2.91, "H115": -0.53, "O119": -1.36, "H127": 0.69}, "gap_eV": {"r²SCAN+rVV10": 5.27, "HSE06-D3(BJ)": 5.96}, "dipole_e_Å": 0.31}, {"state": "the path's end", "is": "a minimum", "energy_eV": -1.52, "lengths_Å": {"Si112–O119": 1.64, "H127–O106": 0.99, "H109–H115": 0.75, "O119–H127": 1.68, "O106–H109": 2.68, "Si112–H115": 5.59}, "bonded_neighbours_Å": {"O106": "H127 0.99, Si82 1.61", "H109": "H115 0.75", "Si112": "H114 1.48, H113 1.48, O98 1.62, O119 1.64", "H115": "H109 0.75", "O119": "C117 1.46, Si112 1.64", "H127": "O106 0.99"}, "bader_charges_e": {"O106": -1.55, "H109": 0.03, "Si112": 2.93, "H115": -0.03, "O119": -1.39, "H127": 0.73}, "gap_eV": {"r²SCAN+rVV10": 6.2, "HSE06-D3(BJ)": 7.16}, "dipole_e_Å": 0.28}, {"state": "the surface after the step", "is": "a minimum", "lengths_Å": {"Si112–O119": 1.65, "H127–O106": 0.99, "O119–H127": 1.68}, "bonded_neighbours_Å": {"O106": "H127 0.99, Si82 1.62", "Si112": "H114 1.48, H113 1.48, O98 1.62, O119 1.65", "O119": "C117 1.46, Si112 1.65", "H127": "O106 0.99"}, "bader_charges_e": {"O106": -1.5, "Si112": 2.93, "O119": -1.39, "H127": 0.68}, "gap_eV": {"r²SCAN+rVV10": 6.16, "HSE06-D3(BJ)": 7.1}, "band_edges_from_the_vacuum_eV": {"r²SCAN+rVV10": {"highest_filled": -7.34, "lowest_empty": -1.18}, "HSE06-D3(BJ)": {"highest_filled": -8.12, "lowest_empty": -1.02}}, "dipole_e_Å": 0.25}, {"state": "the leaving gas", "is": "a molecule of H₂", "lengths_Å": {"H109–H115": 0.74}, "stiff_vibrations_per_cm": [4379], "bonded_neighbours_Å": {"H109": "H115 0.74", "H115": "H109 0.74"}, "bader_charges_e": {"H109": 0.03, "H115": -0.03}, "homo_lumo_gap_eV": {"r²SCAN+rVV10": 10.87, "HSE06-D3(BJ)": 11.46}}]}, "structures": {"about": "Positions in Å of the reacting groups and the atoms that hold them, with the vacuum along +z. The slab is periodic in its plane, so two bonded atoms may be printed a cell apart. The minima and saddles are r²SCAN+rVV10's.", "the path's start": "Si82 3.46 2.89 12.83; O98 3.07 -1.81 13.99; O106 3.21 2.44 14.37; H109 2.38 1.97 14.53; Si112 3.57 -0.69 15.14; H113 4.55 0.11 14.41; H114 4.10 -1.48 16.27; H115 2.32 0.03 15.48; C116 6.22 1.13 18.19; C117 5.84 1.06 16.72; C118 6.50 2.13 15.88; O119 4.40 1.16 16.63; H120 5.97 2.12 18.60; H121 5.67 0.38 18.76; H122 7.29 0.95 18.31; H123 6.12 0.08 16.32; H124 6.21 2.05 14.83; H125 6.24 3.13 16.24; H126 7.59 2.03 15.93; H127 4.18 1.82 15.95", "the saddle": "Si82 3.40 2.82 12.80; O98 3.38 -1.55 13.91; O106 3.18 2.21 14.28; H109 2.54 1.23 14.42; Si112 3.38 -0.88 15.40; H113 4.47 -1.70 16.03; H114 2.25 -1.15 16.32; H115 2.22 0.30 14.73; C116 5.35 0.90 17.81; C117 5.61 0.74 16.33; C118 6.31 1.92 15.70; O119 4.30 0.60 15.65; H120 4.77 1.80 18.01; H121 4.81 0.03 18.20; H122 6.30 0.97 18.34; H123 6.14 -0.18 16.11; H124 6.41 1.81 14.62; H125 5.78 2.86 15.90; H126 7.32 2.01 16.12; H127 3.99 1.46 15.08", "the path's end": "Si82 3.35 2.79 12.79; O98 3.31 -1.45 13.86; O106 2.94 2.17 14.23; H109 1.40 3.43 16.02; Si112 3.70 -1.20 15.41; H113 4.69 -2.18 15.89; H114 2.44 -1.26 16.19; H115 0.77 3.45 16.41; C116 5.06 0.83 17.78; C117 5.49 0.68 16.33; C118 6.06 1.96 15.75; O119 4.33 0.32 15.53; H120 4.29 1.59 17.88; H121 4.67 -0.12 18.17; H122 5.92 1.11 18.40; H123 6.22 -0.13 16.23; H124 6.31 1.83 14.70; H125 5.34 2.78 15.84; H126 6.97 2.23 16.29; H127 3.52 1.53 14.70"}, "notes_on_the_results": {"doubts": ["The path's start lies 0.61 eV above the adsorbed complex. No path up to it was converged, so a higher saddle may lie there. Or a much easier way may start from that complex."]}, "run_times": ["search for the lowest product with the learned potential PET-MAD and D3(BJ), 2 runs (127 to 137 atoms): 790 to 920 s each on 16 vCPUs (AMD EPYC).", "first guesses at the step's saddles with the learned potential PET-MAD and D3(BJ), 2 runs (127 to 137 atoms): 402 to 559 s each on 16 vCPUs (AMD EPYC, Intel Xeon).", "relaxations with a learned potential, and not DFT, 3 runs (115 to 127 atoms): 37 to 47 s each on one shared H100.", "checks of the proposed structures with the learned potential PET-MAD and D3(BJ), 3 runs (127 to 137 atoms): 29 to 295 s each on 8 vCPUs (AMD EPYC, Intel Xeon).", "search for the step's paths with the learned potential PET-MAD and D3(BJ) (127 atoms): 3,895 s on 16 vCPUs (AMD EPYC).", "searches for saddles and their ends with a learned potential, and not DFT, 3 runs (127 atoms): 49 to 151 s each on one shared H100.", "single points of a molecule or a capped cluster in HSE06-D3(BJ), ωB97M-V, r²SCAN+rVV10, in a triple-zeta basis, in PySCF, 7 runs (2 to 24 atoms): 5 to 194 s each on 8 vCPUs (AMD EPYC).", "CCSD(T) of a molecule or a capped cluster in a triple-zeta basis, with MP2 in a quadruple-zeta one, in PySCF, 3 runs (2 to 12 atoms): 5 to 55 s each on 8 vCPUs (AMD EPYC).", "CCSD(T) of a molecule or a capped cluster in a triple-zeta basis, with MP2 in a quadruple-zeta one, in PySCF, 4 runs (22 to 24 atoms): 558 to 1,166 s each on 16 vCPUs (AMD EPYC, Intel Xeon)."]}